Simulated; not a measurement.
{"formula": "Ba2ZnTeO6", "space_group": "Fm-3m", "property": "infrared spectrum", "method": {"name": "r²SCAN, from the harmonic vibrations at Γ and the Born charges", "program": "dft", "known_error": "In our tests of r²SCAN on 200 measured infrared and Raman lines of 41 crystals, half of the frequencies were within 1.6% and nine in ten within 7%, soft ones worst, but no intensity was compared with a measurement."}, "notes": ["By symmetry, the optical modes are A1g + Eg + 2T2g, seen in Raman spectra alone; 4T1u, seen in infrared spectra alone; and T1g + T2u, seen in neither.", "The lines are at their harmonic, transverse frequencies. Stability away from Γ wasn't calculated. Intensities are areas, averaged over directions and for a mole of the formula as it's written. A relative one has the largest as 100, and is null where symmetry forbids the line. Only the main shares of the kinetic energy are given. A line with no motion named may still stretch bonds.", "The values leave out spin–orbit coupling.", "The remaining notes are on the crystal's structure and ground state.", "The gap of an oxide of Zn, Cd, In or tetravalent Sn in r²SCAN is often half the real one."], "caution": "Some of these results are doubtful; see the notes after them.", "values": {"infrared_active_lines": 4, "strongest_line_cm-1": 594, "its_intensity_km_per_mol": 2547, "total_intensity_km_per_mol": 7006, "highest_polar_longitudinal_frequency_cm-1": 681, "lines": [{"frequency_cm-1": 125, "symmetry": "T2g", "relative_intensity": null, "raman_active": true, "kinetic_energy": "Ba 100%"}, {"frequency_cm-1": 131, "symmetry": "T1g", "relative_intensity": null, "raman_active": false, "kinetic_energy": "O 100%"}, {"frequency_cm-1": 143, "symmetry": "T1u", "relative_intensity": 4, "raman_active": false, "kinetic_energy": "Ba 46%, Zn 34%"}, {"frequency_cm-1": 162, "symmetry": "T1u", "relative_intensity": 87, "raman_active": false, "kinetic_energy": "Zn 51%, O 29%"}, {"frequency_cm-1": 272, "symmetry": "T2u", "relative_intensity": null, "raman_active": false, "kinetic_energy": "O 100%"}, {"frequency_cm-1": 353, "symmetry": "T1u", "relative_intensity": 85, "raman_active": false, "kinetic_energy": "O 59%, Te 39%"}, {"frequency_cm-1": 387, "symmetry": "T2g", "relative_intensity": null, "raman_active": true, "kinetic_energy": "O 100%"}, {"frequency_cm-1": 480, "symmetry": "Eg", "relative_intensity": null, "raman_active": true, "kinetic_energy": "O 100%", "motion": "stretches Te–O"}, {"frequency_cm-1": 594, "symmetry": "T1u", "relative_intensity": 100, "raman_active": false, "kinetic_energy": "O 90%", "motion": "stretches Te–O"}, {"frequency_cm-1": 697, "symmetry": "A1g", "relative_intensity": null, "raman_active": true, "kinetic_energy": "O 100%", "motion": "stretches Te–O"}]}, "structure": {"cell": {"a": 8.148}, "sites": [["Ba", "8c", 0.25, 0.25, 0.25], ["Zn", "4a", 0, 0, 0], ["Te", "4b", 0.5, 0.5, 0.5], ["O", "24e", 0.2617, 0, 0]], "relaxed_in": "r²SCAN", "starting_structure": "a calculated one from the Materials Project"}, "ground_state": {"method": "r²SCAN", "program": "dft", "energy_above_hull_meV_per_atom": 0, "magnetic_order": "none"}, "notes_on_the_results": {"notes": ["The second strongest line, at 162 cm⁻¹, is 87% as strong as the strongest, so a small error could make them change places.", "The Born charges, as means over directions and each element's atoms, are 2.76 for Ba, 2.89 for Zn, 4.91 for Te and −2.22 for O. A flat surface's strongest phonon polariton, at which the permittivity is −1, lies at 662 cm⁻¹."]}, "run_times": {"this_property": ["r²SCAN DFPT Γ-point phonons, permittivity and Born charges with their ground state (10 atoms, 5×5×5 k-mesh, 6×6×6 k-mesh for the field's response in a reduced basis): 2.6 min on 16 vCPUs (AMD EPYC)."]}}